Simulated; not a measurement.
{"formula": "MoNiP", "space_group": "P-62m", "property": "electron–phonon coupling and superconductivity", "method": {"name": "Harmonic phonons and their coupling to the electrons by linear response in r²SCAN, without spin–orbit coupling, and then the isotropic Eliashberg equations, with an assumed μ* of 0.13, the conventional value (arXiv:cond-mat/9604124), which we take at the phonons' root mean square energy", "program": "dft", "known_error": "In our tests on 39 superconductors it gave 0.3 to 5.5 times the measured transition temperature, and typically 1.3 times, on 20 its λ was typically 1.5 times the value inferred from experiment, and a few metals that hardly superconduct, or don't, got transitions of up to 12 K."}, "notes": ["The mesh of phonons stands for a supercell 11 Å wide. The electrons' smearing of 0.4 eV, with which the phonons were calculated, can hide a weak charge-density wave. For the sums over the Fermi surface, the phonons and their coupling were interpolated onto a much denser mesh.", "In our test, V and two compounds of Ni got three to five times their measured transitions, and other crystals that are rich in V, Cr or Ni may too.", "Our own script gets the gap at 0 K, which is Δ and not 2Δ, from the isotropic transition by Mitrović's fit, the coherence length from that gap, and the penetration depth from λ and the plasma energy, as means over directions for a crystal without defects."], "caution": "Some of these results are doubtful; see the notes after them.", "structure": {"cell": {"a": 5.809, "c": 3.735}, "sites": [["Mo", "3f", 0.414, 0, 0], ["Ni", "3g", 0.7492, 0, 0.5], ["P", "1a", 0, 0, 0], ["P", "2d", "1/3", "2/3", 0.5]], "relaxed_in": "r²SCAN", "starting_structure": "a measured one from the Crystallography Open Database"}, "values": {"electron_phonon_coupling_lambda": 0.78, "lambda_by_the_element_that_moves": {"Mo": 0.34, "Ni": 0.26, "P": 0.18}, "three_lowest_branches_share_of_lambda_percent": 20, "most_strongly_coupled_share_of_the_zone_that_gives_half_of_lambda_percent": 32, "superconducting_temperature_K": 9.1, "superconducting_temperature_at_other_mu_star_K": {"0.10": 12, "0.16": 6.8}, "superconducting_temperature_anisotropic_K": 8.9, "superconducting_temperature_by_mcmillans_formula_K": 9.7, "superconducting_temperature_by_allen_and_dynes_formula_K": 10, "superconducting_gap_meV": 1.4, "gap_spread_percent": 22, "london_penetration_depth_nm": 98, "coherence_length_nm": 15, "sommerfeld_coefficient_with_phonon_enhancement_mJ_per_K2_per_mol_of_formula_units": 12, "states_of_both_spins_at_fermi_level_per_eV_per_atom": 0.96, "plasma_energy_eV": 2.7, "root_mean_square_fermi_speed_1e6_m_per_s": 0.19, "coupling_weighted_logarithmic_mean_phonon_energy_meV": 23, "coupling_weighted_root_mean_square_phonon_energy_meV": 28, "lambda_times_mean_square_phonon_energy_meV2": 610, "phonon_energy_below_which_half_of_lambda_lies_meV": 22, "highest_phonon_energy_meV": 52}, "measured": ["Measured: superconducting temperature 15.5 K (Fe2P type, resistivity).", "Measured: superconducting temperature 15.5 K (Fe2P type, polycrystal, prepared at 4 GPa, resistivity)."], "ground_state": {"method": "r²SCAN", "program": "dft", "energy_above_hull_meV_per_atom": 0, "magnetic_order": "none"}, "notes_on_the_results": {"notes": ["The density of states is averaged over much less than 0.1 eV, and a mean over that range differs from it.", "The anisotropic transition temperature is from equations that let the gap vary over the Fermi surface, and follow the density of states away from the Fermi level. At a quarter of that temperature, the middle 90% of the states at the Fermi level have gaps of 1.23 to 1.54 meV, a spread of 22% of their mean.", "With an eighth of the points on the mesh for the Fermi surface, λ comes out 4% higher, and the transition 0.9 K higher. The density of states on the mesh for the Fermi surface is 7% above the converged one, so λ is probably about as much too high. The figure that is given for the states at the Fermi level is the converged one, and not the mesh's. There were 2 runs, in which the phonons' mesh, the k-points and the Fermi surface's mesh stood for supercells of the following widths. At 11, 34 and 90 Å, the Fermi surface wasn't well resolved, and λ was 0.78. The run at 11, 34 and 134 Å gave this result. The phonons' own mesh wasn't refined. At q = (0, 0, 0.5) and q = (0.5, 0, 0.5) in the reciprocal axes of the cell that is given, where a distortion would double the primitive cell, the phonons are merely interpolated, so an instability there could be missed.", "The Fermi level lies on a narrow peak, where the density of states is 43% above its mean over about 0.2 eV either way. The smeared phonons don't feel that peak, and scattering would wash it out, so λ may be too high. Spin fluctuations are left out, and if they are strong here they would lower the transition, or remove it.", "The remaining notes are on the crystal's structure and ground state.", "Learned potentials relaxed some other structures of this formula and put them higher, and DFT didn't calculate them, so one may still be lower."]}, "run_times": {"this_property": ["r²SCAN single point, 2 runs (9 atoms): 9 s (96 k-points) and 19 s (1,053 k-points) on 4 vCPUs (AMD EPYC).", "r²SCAN relaxation (9 atoms, 490 k-points, 2 steps): 18 s on 4 vCPUs (AMD EPYC).", "r²SCAN DFPT electron–phonon coupling with its ground state, Boltzmann resistivity and Eliashberg equations, 2 runs (9 atoms, 324 k-points, 12-point q-mesh): 53 min (6,144-point fine k- and q-mesh) and 53 min (20,736-point fine k- and q-mesh) on 60 vCPUs (Intel Xeon).", "Together these used 107 vCPU-hours."]}}